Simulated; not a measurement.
{"reaction": "[Pd(C₂H₃N₃)(H₂O)₃]²⁺ + C₂H₃N₃ ⇌ [Pd(C₂H₃N₃)₂(H₂O)₂]²⁺ + H₂O", "what": "Binding of C₂H₃N₃, to give Pd(II) with 2 × 1,2,4-triazole, at a net charge of +2", "ligand": {"name": "1,2,4-triazole", "as_a_neutral_molecule": "C₂H₃N₃", "SMILES_without_its_movable_protons,_and_with_its_donors_numbered": "c1[n:3]c[n-:1][n:2]1"}, "about": "An equilibrium in water at 25 °C and infinite dilution, of the sort that decides what wet etches, cleans and polishes dissolve and keep in solution. A complex here has one central atom, and is given in its lowest form found, with whatever number of bound waters that has. Ions and ligands are crossed to fill series, so many of these species would really precipitate, polymerise or react further, or form too slowly to be seen, and none of that is considered.", "series": ["Binding of C₂H₃N₃, to give M(II) with 2 × 1,2,4-triazole, at a net charge of +2", "Binding of L, with a charge of 0, to give Pd(II) with 2 × L, at a net charge of +2", "Binding of C₂H₃N₃, to give Pd(II) with n × 1,2,4-triazole, at a net charge of +2"], "method": {"solvent": "There are two models of the water, both inside a continuum. The fuller one gives each solute 12 explicit outer waters, beyond any that are bound to its centre. The other has no outer waters. The continuum has no hydrogen bonds, and hydrates small or highly charged ions too weakly, so without outer waters a reaction that neutralises charge is often too favourable by many powers of ten.", "structures": "The learned potential OrbMol-v2, with a cheap continuum and corrections from DFT, searched the number of bound waters, the donors, the protons' places, the shape and the conformation. The lowest forms were then relaxed in B3LYP-D4 by PySCF, in C-PCM water with SMD's radii, with def2-SVP on H to F, def2-TZVP on heavier atoms (less the main groups' f functions), and diffuse functions on N, chalcogens and halogens. They were ranked by their free energy in ωB97M-V, the main method, less 8 kJ/mol for each bound water, which is our estimate of its gain from outer waters. The lowest was given outer waters, as were any close second and any likely form with one or two more bound waters, which may last only among outer ones. The lowest of those was then taken, by that method and the potential's vibrations, or by DFT's own where those were in doubt. It's used in every method. The model with no outer waters uses the form from which that cluster was begun, which needn't be its own lowest. Except under its clusters, a species is described below as it is with no outer waters.", "outer_waters": "The learned potential searched about 250 arrangements of the outer waters on that form, and B3LYP-D4 relaxed the whole of the likeliest cluster in which the solute keeps its protons and ligands. Its vibrations are from one-sided differences of DFT's forces, less the potential's estimate of their anharmonic error. A solute X has the chemical potential of X(H₂O)₁₂, less that of (H₂O)₁₂ at a twelfth of the liquid's concentration. One minimum so stands for the liquid's many arrangements. Bound waters may come off as it relaxes, which leaves more than 12 outer ones, and those further ones are subtracted at water's own chemical potential. The solute's conformation isn't searched again among the waters, so it may keep an inner hydrogen bond that they would really open. A free ligand, or an ion with only water's ligands, usually has the mean of two or three independent searches. Any CCSD(T) value with outer waters is ωB97M-V's, plus what CCSD(T) changes in the reaction without them, in which each proton is for this counted as H₃O⁺ less H₂O. There is none if a species has another form among the waters.", "free_energies": "All methods share the terms for nuclear motion: a rigid rotor with B3LYP-D4's unscaled harmonic vibrations, from differences of its forces, with Grimme's free-rotor entropy for modes under about 100 cm⁻¹. Small imaginary wavenumbers, which waters' nearly free turns often give, count as real. The terms include the spin's multiplicity and the symmetry number, which for a complex and its clusters is that of its donors on the nearest ideal polyhedron, halved if it's chiral and its ligand isn't. A linear complex has the whole molecule's, if that is larger. Other forms, conformers and orbital degeneracy aren't counted. Solutes are at 1 mol/L, and water is the pure liquid.", "energies": "Final energies are single points by PySCF, in the def2-TZVPD basis with density fitting, in SMD's continuum of water at 25 °C, with SMD18's radii for Br and I and at least 2 Å for each metal. Elements past Kr have def2's scalar-relativistic core potentials, and there is no other relativity, no spin–orbit coupling and no counterpoise correction. The second continuum is C-PCM, with 1.2 times the van der Waals radii (1.32 Å for H, and at least 2.4 Å for metals) and no surface tensions. The values in a vacuum are on the same structures. There most ions with two or more negative charges don't bind their last electrons, which only the basis holds in. CCSD(T) is a composite estimate of its basis limit in a vacuum, with ωB97M-V's solvation energy added: Hartree–Fock in quadruple zeta, MP2's correlation extrapolated from triple and quadruple zeta (both by PySCF), and Psi4's DLPNO-CCSD(T) less its local MP2 in triple zeta, with its normal cut-offs, but for a tight one on pairs and looser ones on triples. The bases are jun-cc-pV(n+d)Z for H, B to F and Al to Cl, cc-pwCVnZ for the d block, and aug-cc-pwCVnZ less its highest diffuse shell for the heavier p block, with core potentials from Cu on. The d block's outer cores and the heavier p block's d shells are correlated, and other cores are frozen. On 14 small reactions of ours, the local approximation was 0.014 eV (0.6% of their mean size) from canonical CCSD(T) on average, and at most 0.04 eV (3%), and bound every complex a little too weakly.", "water": "With outer waters, a water molecule's chemical potential is the step from (H₂O)₁₂ to (H₂O)₁₃, by the means of about 16 searches of each. Without them, it's that of one molecule in the continuum, at 55.34 mol/L.", "properties": "Charges, spins and Wiberg's bond orders are of ωB97M-V's orbitals in SMD, in intrinsic atomic orbitals that are built on the free atoms' Hartree–Fock orbitals. The frontier levels are that calculation's too, where the lowest empty one is often a diffuse state, and the dipole is about the centre of mass.", "tests": "Of 464 species that were searched again with twice the starts, 13 came out over 14 kJ/mol lower with outer waters, which is 2.5 powers of ten in a constant, and 13 as much higher. The largest fall was 25 kJ/mol. Of 925 searches of outer waters on ions that had several, 1 ended over 25 kJ/mol above their middle one, or the lower of two. Such a stray is left out, but wouldn't be noticed in a complex with a ligand, which nearly always has only one. In 189 reactions with no outer waters, ωB97M-V/def2-QZVPPD was 2.9 kJ/mol from the main method on average (4.2% of their free energies' mean size). In 189 reactions with no outer waters, ωB97M-V by Psi4 was 0.9 kJ/mol from the main method on average (1.3% of their free energies' mean size).", "runs": "The runs below include those on rival forms, whose warnings needn't apply to the forms that are used."}, "results": [{"model": "with 12 outer waters", "equation": "[Pd(C₂H₃N₃)(H₂O)₃]²⁺ + C₂H₃N₃ ⇌ [Pd(C₂H₃N₃)₂(H₂O)₂]²⁺ + H₂O", "known_error": "Against 553 binding constants that were measured, or follow from measured constants, ωB97M-V's values with 12 outer waters were 2.5 powers of ten off on average (50% of their mean size), with a mean error of +1.8. The other methods' average misses were: PBE0-D3(BJ) 3.3, r²SCAN-D4 2.9, CCSD(T) 2.5 (on 131). Between like-charged cases that differ only in the ion or the ligand, the 2741 changes were off by 67% of their measured mean size, and 92% of the 1754 of a power of ten or more had the right sign. Within one oxidation state, the 2708 changes were off by 67% of their measured mean size, and 92% of the 1736 of a power of ten or more had the right sign. The check of ωB97M-V, whose marks were 2 powers of ten, 50% and 85%, was missed. For the 270 with a ligand that we class, like this one, as binding by one donor, the mean error was +0.3, with a standard deviation of 1.9. For the 78 with this case's charges, the mean error was +2.4, with a standard deviation of 1.8. For the 11 with this ion, the mean error was +0.3, with a standard deviation of 1.9. Too few have this ligand to give an error for those.", "scatter": "Independent searches of one solute's outer waters scatter by about 6 kJ/mol, which here is a standard deviation of about 1.5 in the value.", "log₁₀ K of binding": {"ωB97M-V": 9.5, "PBE0-D3(BJ)": 9.2, "r²SCAN-D4": 9.4, "CCSD(T)": 10.5}, "agreement": "The 4 methods agree in sign, and span 1.3, or 14% of ωB97M-V's value. They share the structures and the model of the water, whose errors aren't in that spread."}, {"model": "with no outer waters", "equation": "[Pd(C₂H₃N₃)(H₂O)₃]²⁺ + C₂H₃N₃ ⇌ [Pd(C₂H₃N₃)₂(H₂O)₂]²⁺ + H₂O", "known_error": "Against 553 binding constants that were measured, or follow from measured constants, ωB97M-V's values with no outer waters were 9.3 powers of ten off on average (185% of their mean size), with a mean error of +9.3. The other methods' average misses were: PBE0-D3(BJ) 10.0, r²SCAN-D4 10.1, LC-ωPBE-D3(BJ) 10.4, CCSD(T) 9.1 (on 188). Between like-charged cases that differ only in the ion or the ligand, the 2741 changes were off by 121% of their measured mean size, and 93% of the 1754 of a power of ten or more had the right sign. Within one oxidation state, the 2708 changes were off by 120% of their measured mean size, and 93% of the 1736 of a power of ten or more had the right sign. The check of ωB97M-V, whose marks were 2 powers of ten, 50% and 85%, was missed. For the 270 with a ligand that we class, like this one, as binding by one donor, the mean error was +6.9, with a standard deviation of 5.1. For the 78 with this case's charges, the mean error was +4.3, with a standard deviation of 3.5. For the 11 with this ion, the mean error was +6.0, with a standard deviation of 3.2. Too few have this ligand to give an error for those.", "log₁₀ K of binding": {"ωB97M-V": 8.3, "PBE0-D3(BJ)": 9.4, "r²SCAN-D4": 9.0, "LC-ωPBE-D3(BJ)": 9.9, "CCSD(T)": 9.3}, "agreement": "The 5 methods agree in sign, and span 1.6, or 19% of ωB97M-V's value. They share the structures and the model of the water, whose errors aren't in that spread.", "in_another_continuum": {"ωB97M-V in C-PCM": 10.4}}], "free_energy's_parts_kJ_per_mol": {"ωB97M-V energy in a vacuum": -133.3, "ωB97M-V SMD solvation": 68.7, "B3LYP-D4 nuclear motion, with spin and symmetry": 17.3, "total with no outer waters": -47.3, "ωB97M-V change to the model with outer waters": -6.8, "total with 12 outer waters": -54.1}, "species": [{"species": "[Pd(C₂H₃N₃)(H₂O)₃]²⁺", "spin": "singlet", "spins_tried": ["singlet"], "coordination_number": 4, "shape": "square planar", "opposite_each_other": ["H₂O and H₂O", "H₂O and ring N (like atom 1) of C₂H₃N₃"], "bonds_to_the_centre": [{"donor": "ring N (like atom 1) of C₂H₃N₃", "B3LYP-D4_lengths_Å": [1.982], "ωB97M-V_bond_orders": [0.47]}, {"donor": "H₂O", "B3LYP-D4_lengths_Å": [2.043, 2.055, 2.071], "ωB97M-V_bond_orders": [0.34, 0.31, 0.27]}], "ωB97M-V_charges_e": {"Pd": 1.04, "C₂H₃N₃": 0.38, "H₂O, on average": 0.19}, "the_ligands'_movable_protons_are_on": {"ring N (like atom 3)": 1}, "most_positive_proton": {"on": "O", "ωB97M-V_charge_e": 0.454, "B3LYP-D4_bond_length_Å": 0.975}, "ωB97M-V_levels_eV": {"highest filled": -10.743, "lowest empty": -0.774}, "ωB97M-V_dipole_D": 5.15, "ωB97M-V_SMD_solvation_energy_kJ_per_mol": -852.7, "CCSD_T1_diagnostic": 0.0163, "B3LYP-D4_zero_point_energy_kJ_per_mol": 366.7, "symmetry_number": 2, "searched": {"relaxations by the learned potential": 528, "constitutions ranked by DFT": 28, "forms that DFT began to relax": 10}, "its_clusters_with_outer_waters": [{"hydrogen_bonds_given_to_the_outer_waters": 6, "hydrogen_bonds_taken_from_them": 2, "ωB97M-V_charge_on_them_e": 0.55, "B3LYP-D4_bonds_to_the_centre_Å": {"ring N (like atom 1) of C₂H₃N₃": [1.991], "H₂O": [2.039, 2.041, 2.047]}, "ωB97M-V_chemical_potential_less_that_with_no_outer_waters_kJ_per_mol": -40.4}]}, {"species": "C₂H₃N₃", "spin": "singlet", "the_ligands'_movable_protons_are_on": {"ring N (like atom 1)": 1}, "most_positive_proton": {"on": "N", "ωB97M-V_charge_e": 0.378, "B3LYP-D4_bond_length_Å": 1.02}, "ωB97M-V_most_negative_donor's_charge_e": -0.51, "ωB97M-V_levels_eV": {"highest filled": -10.079, "lowest empty": 1.347}, "ωB97M-V_dipole_D": 4.02, "ωB97M-V_SMD_solvation_energy_kJ_per_mol": -46.5, "CCSD_T1_diagnostic": 0.0138, "B3LYP-D4_zero_point_energy_kJ_per_mol": 157.5, "symmetry_number": 1, "searched": {"relaxations by the learned potential": 132, "constitutions ranked by DFT": 2, "forms that DFT began to relax": 2}, "its_clusters_with_outer_waters": [{"hydrogen_bonds_given_to_the_outer_waters": 1, "hydrogen_bonds_taken_from_them": 3, "ωB97M-V_charge_on_them_e": -0.1, "ωB97M-V_chemical_potential_less_that_with_no_outer_waters_kJ_per_mol": 20.5}, {"hydrogen_bonds_given_to_the_outer_waters": 1, "hydrogen_bonds_taken_from_them": 3, "ωB97M-V_charge_on_them_e": -0.1, "ωB97M-V_chemical_potential_less_that_with_no_outer_waters_kJ_per_mol": 21.4}, {"hydrogen_bonds_given_to_the_outer_waters": 1, "hydrogen_bonds_taken_from_them": 2, "ωB97M-V_charge_on_them_e": -0.1, "ωB97M-V_chemical_potential_less_that_with_no_outer_waters_kJ_per_mol": 20.8}]}, {"species": "[Pd(C₂H₃N₃)₂(H₂O)₂]²⁺", "spin": "singlet", "spins_tried": ["singlet"], "coordination_number": 4, "shape": "square planar", "opposite_each_other": ["H₂O and ring N (like atom 1) of C₂H₃N₃", "H₂O and ring N (like atom 3) of C₂H₃N₃"], "bonds_to_the_centre": [{"donor": "ring N (like atom 1) of C₂H₃N₃", "B3LYP-D4_lengths_Å": [1.989], "ωB97M-V_bond_orders": [0.46]}, {"donor": "ring N (like atom 3) of C₂H₃N₃", "B3LYP-D4_lengths_Å": [1.995], "ωB97M-V_bond_orders": [0.44]}, {"donor": "H₂O", "B3LYP-D4_lengths_Å": [2.071, 2.078], "ωB97M-V_bond_orders": [0.28, 0.26]}], "ωB97M-V_charges_e": {"Pd": 0.98, "C₂H₃N₃, on average": 0.34, "H₂O, on average": 0.17}, "the_ligands'_movable_protons_are_on": {"ring N (like atom 1)": 1, "ring N (like atom 3)": 1}, "most_positive_proton": {"on": "O", "ωB97M-V_charge_e": 0.45, "B3LYP-D4_bond_length_Å": 0.974}, "ωB97M-V_levels_eV": {"highest filled": -10.628, "lowest empty": -0.382}, "ωB97M-V_dipole_D": 7.45, "ωB97M-V_SMD_solvation_energy_kJ_per_mol": -799.7, "CCSD_T1_diagnostic": 0.0161, "B3LYP-D4_zero_point_energy_kJ_per_mol": 463.5, "symmetry_number": 1, "searched": {"relaxations by the learned potential": 264, "constitutions ranked by DFT": 20, "forms that DFT began to relax": 9}, "other_forms": [{"form": "[Pd(C₂H₃N₃)₂(H₂O)₂]²⁺", "spin": "singlet", "shape": "square planar", "donors": {"ring N (like atom 1) of C₂H₃N₃": 2, "H₂O": 2}, "the_ligands'_movable_protons_are_on": {"ring N (like atom 3)": 2}, "free_energy_above_it_with_no_outer_waters_kJ_per_mol": {"ωB97M-V": 2.5, "PBE0-D3(BJ)": 3.1, "r²SCAN-D4": 1.6, "LC-ωPBE-D3(BJ)": 3.4}}], "B3LYP-D4_harmonic_wavenumbers_cm⁻¹": "34 57 60 88 97 110 142 194 209 247 251 254 290 320 343 421 434 582 631 648 667 688 702 704 716 792 878 880 899 906 906 978 980 997 1032 1077 1103 1125 1164 1177 1198 1240 1294 1335 1357 1431 1452 1528 1551 1572 1580 1584 1602 3286 3289 3295 3306 3438 3567 3571 3711 3748 3782", "B3LYP-D4_atoms_Å": "Pd 0.000 0.000 0.000; C 0.488 -2.550 1.499; N 0.456 -1.214 1.516; C 0.811 -0.856 2.789; N 1.058 -1.905 3.541; N 0.849 -2.952 2.714; H 0.263 -3.203 0.658; H 0.878 0.175 3.131; C -2.589 -0.570 1.489; N -3.881 -0.206 1.371; C -3.964 0.620 0.294; N -2.777 0.768 -0.241; N -1.921 0.020 0.513; H -2.189 -1.229 2.255; H -4.886 1.081 -0.057; O -0.478 1.312 -1.529; O 2.005 0.054 -0.544; H 0.972 -3.914 3.039; H -4.648 -0.500 1.980; H -1.461 1.410 -1.488; H -0.266 0.971 -2.417; H 2.458 -0.807 -0.492; H 2.154 0.376 -1.451", "forms_compared_with_outer_waters": {"about": "Each is from its own search, and as DFT left it. Their free energies are by ωB97M-V and the learned potential's vibrations, and are unsure by about 10 kJ/mol. ", "forms": [{"form": "[Pd(C₂H₃N₃)₂(H₂O)₂]²⁺", "spin": "singlet", "shape": "square planar", "donors": {"ring N (like atom 3) of C₂H₃N₃": 1, "ring N (like atom 1) of C₂H₃N₃": 1, "H₂O": 2}, "the_ligands'_movable_protons_are_on": {"ring N (like atom 1)": 1, "ring N (like atom 3)": 1}, "free_energy_kJ_per_mol": 0}, {"form": "[Pd(C₂H₃N₃)₂(H₂O)₂]²⁺", "spin": "singlet", "shape": "square planar", "donors": {"ring N (like atom 1) of C₂H₃N₃": 2, "H₂O": 2}, "the_ligands'_movable_protons_are_on": {"ring N (like atom 3)": 2}, "free_energy_kJ_per_mol": 14}]}, "its_clusters_with_outer_waters": [{"hydrogen_bonds_given_to_the_outer_waters": 6, "hydrogen_bonds_taken_from_them": 2, "ωB97M-V_charge_on_them_e": 0.49, "B3LYP-D4_bonds_to_the_centre_Å": {"ring N (like atom 1) of C₂H₃N₃": [1.99], "ring N (like atom 3) of C₂H₃N₃": [2.006], "H₂O": [2.056, 2.057]}, "ωB97M-V_chemical_potential_less_that_with_no_outer_waters_kJ_per_mol": -35.4}], "the_first_cluster's_B3LYP-D4_atoms_Å": "Pd 0.000 0.000 0.000; C 0.571 -2.258 1.944; N 0.762 -0.988 1.571; C 1.634 -0.475 2.491; N 1.976 -1.367 3.397; N 1.299 -2.479 3.035; H -0.062 -2.994 1.456; H 2.000 0.548 2.473; C -2.911 -0.267 0.776; N -3.875 -1.206 0.728; C -3.291 -2.325 0.227; N -2.021 -2.099 -0.028; N -1.793 -0.803 0.321; H -3.035 0.754 1.127; H -3.810 -3.266 0.064; O -0.811 1.068 -1.559; O 1.909 0.658 -0.387; H 1.381 -3.367 3.582; H -4.884 -1.092 1.028; H -1.565 0.574 -2.008; H -0.166 1.298 -2.307; H 2.253 -0.033 -1.030; H 1.966 1.560 -0.813; O -6.441 -0.878 1.532; H -7.069 -0.779 0.800; H -6.774 -1.643 2.064; O 1.972 3.119 -1.414; H 2.679 3.714 -1.121; H 1.122 3.490 -1.064; O 1.580 -4.786 4.539; H 0.762 -5.078 4.973; H 1.872 -5.556 4.024; O 2.488 -1.420 -1.923; H 1.736 -2.003 -1.682; H 2.301 -1.172 -2.857; O 0.180 -3.080 -1.513; H 0.319 -4.036 -1.429; H -0.593 -2.868 -0.934; O 0.752 1.775 -3.523; H 1.171 0.963 -3.896; H 1.441 2.252 -3.020; O -7.330 -2.994 3.041; H -6.787 -3.790 2.925; H -7.288 -2.808 3.993; O -2.623 -0.348 -2.827; H -1.997 -0.974 -3.276; H -3.047 0.148 -3.543; O -0.722 -1.994 -3.872; H -0.409 -2.490 -3.077; H -1.040 -2.670 -4.515; O -0.569 3.710 -0.593; H -0.862 2.808 -0.843; H -0.675 3.749 0.370; O 1.577 -0.671 -4.427; H 0.727 -1.183 -4.360; H 1.956 -0.877 -5.294; O -1.625 -3.788 -5.761; H -0.996 -4.503 -5.946; H -2.442 -4.246 -5.506"}], "run_times": ["a search by a learned potential (OrbMol-v2, with a cheap continuum), with single points by B3LYP-D4 in C-PCM water in PySCF, 3 runs (3 to 21 atoms): 18 to 361 s each on 8 vCPUs (AMD EPYC).", "relaxation of the likeliest forms by B3LYP-D4 in C-PCM water, in PySCF, 3 runs (18 to 23 atoms): 160 to 862 s each on 8 vCPUs (AMD EPYC, Intel Xeon).", "a search by a learned potential (OrbMol-v2, with a cheap continuum), with single points and forces by B3LYP-D4 in C-PCM water in PySCF, 2 runs (21 atoms): 418 to 426 s each on 8 vCPUs (AMD EPYC).", "relaxation of the likeliest forms by B3LYP-D4 in C-PCM water, in PySCF, 2 runs (3 to 8 atoms): 17 to 44 s each on 4 vCPUs (AMD EPYC).", "vibrations by B3LYP-D4 in C-PCM water, in PySCF, 2 runs (3 to 8 atoms): 5 to 62 s each on 4 vCPUs (AMD EPYC).", "def2-TZVPD single points in PySCF, in four functionals in SMD water, and in ωB97M-V also in C-PCM and a vacuum, 9 runs (3 to 23 atoms): 11 to 1,263 s each on 4 vCPUs (AMD EPYC, Intel Xeon).", "vibrations by B3LYP-D4 in C-PCM water, in PySCF, 3 runs (18 to 23 atoms): 243 to 788 s each on 16 vCPUs (AMD EPYC).", "a search of outer waters by a learned potential (OrbMol-v2, with a cheap continuum), 6 runs (44 to 59 atoms): 694 to 1,431 s each on 32 vCPUs (AMD EPYC, Intel Xeon).", "relaxation with outer waters by B3LYP-D4 in C-PCM water, in PySCF, 6 runs (44 to 59 atoms): 395 to 1,834 s each on 16 vCPUs (AMD EPYC).", "vibrations with outer waters by B3LYP-D4 in C-PCM water, in PySCF, 8 runs (44 to 59 atoms): 1,163 to 2,733 s each on 32 vCPUs (AMD EPYC, Intel Xeon).", "def2-TZVPD single points in PySCF, in three functionals in SMD water, 4 runs (44 to 54 atoms): 509 to 1,538 s each on 16 vCPUs (AMD EPYC, Intel Xeon).", "a search by a learned potential (OrbMol-v2, with a cheap continuum), with single points and forces by B3LYP-D4 in C-PCM water in PySCF (26 atoms): 532 s on 16 vCPUs (AMD EPYC).", "def2-TZVPD single points in PySCF, in three functionals in SMD water, 2 runs (59 atoms): 1,134 to 1,173 s each on 32 vCPUs (Intel Xeon)."]}